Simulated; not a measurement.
{"film": "amorphous In₂O₃", "defect": "one added H", "method": "Plane-wave PAW DFT in VASP 6.6.1, with the potentials In_d, Ga_d_GW, Zn, O and H, at 450 eV, in a periodic amorphous cell of about 72 metal atoms, made self-consistent at the one k-point (¼, ¼, ¼). Each run begins with a rough one in PBEsol, which in a charged cell gives a BRMIX warning, as it starts from neutral atoms. Every run is a single point at a structure that r²SCAN relaxed in our DFT code, in a cell that a learned potential had quenched. A defect's structure is a minimum from a search about one site. It needn't be the lowest there, nor its charge the stable one. The cell has one defect for about 100 O, and a uniform background cancels any charge. Its O are matched to the perfect film's by the least movement, which also names any vacant site, and a distance from the defect is from the nearest of that site and its H. r²SCAN and LAK are meta-GGAs, and HSE06 is a screened hybrid. A shift is a core electron's binding energy, as XPS sees it, less its element's mean in the perfect cell. An initial-state shift has no hole, and is that of the depth of r²SCAN's 1s level, for the metals too. A shift with the hole comes from the cost in total energy of taking an electron from one atom's O 1s, In 3d, Ga 2p or Zn 2p shell and out of the cell, while the valence electrons relax, without spin, and the atoms and the other core electrons are held. That cost less the 1s level's depth is set against its mean over eight O, or two atoms of that metal, drawn at random from the perfect cell, and the difference is added to the initial-state shift. A defect's cell is aligned with the perfect one on the levels of the half of the atoms that lie furthest from the defect. The atoms described are any hydroxyl's O, the nearest metal to any H on metal and, where electrons are trapped, the nearby metal or pair of metals whose spheres gain most s electrons in r²SCAN. Beside an H, those must also match the metals that hold the electrons in our DFT code. If that leaves no O or no metal, the most changed one is added, which is that within 4 Å whose 1s level the defect moves most, up or down. In, Ga and Zn count as bonded to O within 2.65, 2.35 and 2.5 Å, and to H within 2.45, 2.2 and 2.25, and H to O within 1.3.", "film's_making": "The film is modelled by 7 cubic, periodic and stoichiometric cells of 180 atoms, with no surface and no hydrogen of their own. A learned potential cooled each from a melt, at 30 K/ps from 1,900 to 700 K, at no pressure. Most compositions were cooled more slowly, but those like this one then tend to crystallise. 5 more of this film's cells were dropped for beginning to crystallise. r²SCAN relaxed the cells to zero pressure, though a cube keeps a shear stress of about 1 GPa, and aged them: it put a vacancy (neutral, and +2) or a proton at each O, or a hydride beside each metal atom, relaxed, undid that and relaxed again, and kept any form that was over 0.04 eV lower with no O–O or metal–metal bond. A wider search can still find lower ones. A sputtered or ALD film isn't made so, and its structure may differ.", "known_errors": "An initial-state shift can have the wrong sign beside a defect: in our first 450 or so defects, r²SCAN's hole added 0.4 to 1.0 eV at a hydroxyl, and took 0.3 to 1.0 eV from a metal with trapped electrons, 0.2 ± 0.1 from a hydride's metal and 0.1 ± 0.2 from an O beside a vacancy. Beside a charged defect that was alone, with no free carriers, the shifts would be roughly 0.2 eV higher for each positive charge and lower for each negative one, which can be 100% of them, and that isn't added. The few drawn atoms leave the zero of the shifts with a hole unsure by about 0.04 eV, or 8% of a shift of 0.5 eV. In five defects' cells, a cutoff of 600 eV or four k-points moved r²SCAN's shifts by at most 0.01 eV, or 2% of their mean size. Between gases, such shifts were within about 5% of those of PySCF with all electrons, though each metal had only two or three gases. No larger cell was tried, and no second code has repeated a film.", "lab_check": "Against hydroxyls' measured O 1s shifts in eight crystalline hydroxides and oxyhydroxides, r²SCAN's were 14% (0.16 eV) off on average, mostly too small, which passes our bar of 25%. LAK's and HSE06's were 12% off. In amorphous InGaZnO₄, ZnGa₂O₄ and ZnAl₂O₄, seven separations of O 1s from a metal's line, less the same in that metal's own oxide, were 92% (0.23 eV) off in r²SCAN, which misses that bar, though the sources themselves scatter by 0.1 to 0.3 eV. The shifts of metal–metal bonds in GaSe and InSe had the right sign and were 33% too small, but are too few for a test. No shift at a vacancy or a hydride was checked.", "series": "XPS shifts: added H atoms in amorphous In₂O₃", "cell": {"name": "cell 6, site 127", "atoms_with_no_defect": "In72 O108", "side_Å": 13.45, "film's_density_g/cm³": 6.77}, "charge": "−1", "hydrogen_is": "H on metal", "atoms_within_4_Å_of_the_defect_or_described_below,_by_their_numbers_in_this_cell,_xyz_in_Å": "H 180: 0.00 0.00 0.00; In 24: -0.77 -0.09 1.74; In 49: 0.93 0.62 -1.71; O 147: -0.80 -0.19 -2.44; O 136: -0.25 -2.17 1.48; O 152: 2.46 0.94 -0.23; O 87: -1.78 1.78 1.16; In 6: -1.80 -1.67 -1.31; O 155: 0.86 0.95 2.60; O 171: 0.43 2.79 -0.90; In 20: 1.60 2.31 1.11; O 160: -0.07 -2.67 -1.43; O 80: -2.92 -0.99 0.41; In 55: 1.13 -3.10 0.15; O 89: 2.36 -0.66 -2.55; In 2: -3.55 1.12 0.18; O 77: 2.80 -2.27 1.09; In 63: 3.81 -0.46 0.55; O 164: -2.91 2.05 -1.65; O 84: -2.18 -0.21 3.29", "about_this_form": ["This form came from a search for H on metal, which usually isn't the lowest at this charge: in r²SCAN a hydroxyl beside a metal–metal bond is often lower."], "atoms": [{"line": "O 1s of atom 136", "is": "the most changed O within 4 Å", "neighbours_(and_how_many_O_each_metal_has)": "In at 2.12 Å (5 O), In at 2.13 Å (5 O), In at 2.16 Å (4 O)", "from_the_defect_Å": 2.64, "in_the_perfect_film": "In at 2.14 Å (4 O), In at 2.21 Å (5 O), In at 2.39 Å (6 O), In at 2.41 Å (6 O)", "moved_from_there_Å": 0.47, "initial-state_shift_in_r²SCAN_eV": -0.46, "of_which_the_change_from_the_perfect_film_eV": -0.83, "shift_with_the_hole_eV": {"r²SCAN": -0.6, "LAK": -0.6, "HSE06": -0.64}}, {"line": "In 3d of atom 24", "is": "the nearest metal to an H on metal", "neighbours": "O at 2.10, 2.12, 2.16 and 2.21 Å; H at 1.90 Å; nearest metal In at 3.28 Å", "from_the_defect_Å": 1.9, "in_the_perfect_film": "O at 2.06, 2.07, 2.11 and 2.14 Å; nearest metal In at 3.27 Å", "moved_from_there_Å": 0.28, "initial-state_shift_in_r²SCAN_eV": -0.13, "of_which_the_change_from_the_perfect_film_eV": -0.47, "shift_with_the_hole_eV": {"r²SCAN": -0.31, "LAK": -0.34, "HSE06": -0.33}}], "other_atoms_within_4_Å": {"columns": "the atom (and its neighbours), its distance from the defect in Å, its initial-state shift in r²SCAN, and the change in that from the perfect film, in eV", "rows": ["In 49 (5 O and 1 H, was 6 O) 2.04 -0.16 0.08", "O 147 (In3) 2.57 -0.37 0.04", "O 152 (In4) 2.65 0.37 0.03", "O 87 (In3) 2.77 -0.37 -0.24", "In 6 (5 O, was 6 O) 2.78 0.06 0.13", "O 155 (In3) 2.90 -0.06 -0.18", "O 171 (In4) 2.96 0.06 0.13", "In 20 (6 O) 3.02 0.13 -0.11", "O 160 (In3) 3.03 -0.37 -0.06", "O 80 (In4) 3.11 0.60 0.10", "In 55 (5 O) 3.30 -0.03 -0.31", "O 89 (In3) 3.53 -1.09 -0.14", "In 2 (6 O, was 5 O) 3.72 0.28 0.05", "O 77 (In4) 3.77 0.54 -0.15", "In 63 (5 O) 3.87 0.28 -0.01", "O 164 (In4) 3.93 0.44 0.09", "O 84 (In3) 3.95 -0.52 -0.22"]}, "initial-state_shifts_in_r²SCAN_of_the_cell's_108_O": {"mean_change_from_the_perfect_film_of_the_12_within_4_Å_eV": -0.12, "greatest_eV": {"here": 0.68, "at_the_same_sites_in_the_perfect_film": 0.74}, "number_over_+0.8_eV": {"here": 0, "at_the_same_sites_in_the_perfect_film": 0}}, "rough_addition_to_the_shifts_beside_the_defect_if_it_were_alone,_with_no_background_or_free_carriers,_as_a_point_charge_in_the_film's_calculated_static_permittivity_eV": -0.16, "mean_seconds_for_one_hole_on_16_vCPUs,_with_the_last_two_starting_from_r²SCAN's_orbitals": {"the start in PBEsol": 296, "r²SCAN": 514, "LAK": 677, "HSE06": 3010}, "run_times": ["r²SCAN ground state, with core levels and field gradients, in VASP, 2 runs (180 to 181 atoms): 550 to 642 s each on 16 vCPUs (AMD EPYC).", "single points with a core hole in r²SCAN, then LAK, then HSE06, in VASP, 2 runs (181 atoms): 4,398 to 4,600 s each on 16 vCPUs (AMD EPYC).", "LAK ground state, with core levels and field gradients, in VASP (181 atoms): 715 s on 16 vCPUs (AMD EPYC).", "HSE06 ground state, with core levels and field gradients, in VASP (181 atoms): 3,190 s on 16 vCPUs (AMD EPYC)."]}